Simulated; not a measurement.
{"material": "amorphous Y₀.₇Nb₀.₃O₁.₈ on 4H-SiC", "family": "amorphous insulators on GaN and silicon carbide", "design": {"channel": "4H-SiC", "host": "Y", "guest": "Nb", "share": 0.3, "nitrogen": 0}, "what": "one periodic stack of amorphous Y₀.₇Nb₀.₃O₁.₈ and 4H-SiC(0001), with two interfaces", "formula": "Nb10Y24C120H24O73Si120", "method": "Quenched from the melt with the learned potential PET-MAD, and partly relaxed in r²SCAN with the channel's inner planes held. The barriers use this stack's line-up, HSE06 edges for the channel, and dielectric-dependent PBE0 edges for the vibrating glass. The channel is two mirrored halves, whose backs are capped with hydrogen and face each other across a gap.", "check_against_measurements": {"summary": "Barriers for holes were compared with 18 photoemission values from three groups, mostly of simple oxides on GaN. A change of insulator within one group's values was 0.63 eV off, against 1.03 eV for predicting no change, but among the metal oxides alone it was hardly better than predicting no change. Barriers for electrons failed the same check (1.6 eV off, no better than no change), and oxynitrides, the interface's own dipole and the other properties are unchecked.", "properties": {"barrier for holes": {"bar": "missed, with an error in a change of 0.63 eV, where 0.5 was allowed and predicting no change gives 1.03", "least_change_taken_as_resolved": "0.65 eV"}}, "failed": {"barrier for electrons": "an error in a change of 1.63 eV, against a bar of 0.50 and 1.60 for predicting no change"}}, "known_limit": "Against 12 measured cases on GaN and SiC, ten of this method's conduction edges were within about 0.8 eV, as often high as low. MgO's was about 3 eV too low, and that of an oxide of Al and Ti 1.5 eV too high. So a change in the barrier for electrons between insulators was no better than predicting none.", "caveats": ["By our own rule, a cell is partly crystallised if its cations' strongest Bragg peak is over half a perfect crystal's. Glassy ones have 0.15 to 0.4 of it, and some lie between.", "The hybrid's gaps of these glasses can miss those of real films by about 2 eV either way. Silica's is 9.9 eV against a measured 8.9 (Afanas'ev and Stesmans, 2000), and MgO's barriers on GaN are 2.3 eV for holes and 0.1 for electrons, against a measured 1.2 and 2.8 (Supardan and colleagues, 2019)."], "quench_ps": 13.8, "partly_crystallised": false, "strongest_bragg_peak_of_the_cations": 0.291, "barriers_ev": {"electrons": -0.278, "holes": 2.555}, "r2scan_gap_at_one_k_point_ev": 1.885, "largest_force_left_ev_angstrom": 0.454, "structure_from_learned_potential": {"lattice_angstrom": [[9.228, 5.328, 0.0], [-9.228, 5.328, 0.0], [0.0, 0.0, 46.299]], "sites_fractional": [["Si", 0.0042, 0.5014, 0.592], ["Si", 0.1714, 0.8388, 0.5922], ["Si", 0.0016, 0.0035, 0.5931], ["Si", 0.1679, 0.3353, 0.5919], ["Si", 0.3342, 0.6641, 0.5931], ["Si", 0.3351, 0.1691, 0.5937], ["Si", 0.5061, 0.5046, 0.5921], ["Si", 0.6699, 0.8375, 0.5935], ["Si", 0.4976, 0.0022, 0.5922], ["Si", 0.6683, 0.3363, 0.5835], ["Si", 0.8406, 0.6758, 0.5945], ["Si", 0.8322, 0.168, 0.5914], ["C", 0.1694, 0.6682, 0.5787], ["C", 0.3355, 0.0049, 0.5782], ["C", 0.1693, 0.1692, 0.5792], ["C", 0.3365, 0.5008, 0.5784], ["C", 0.5006, 0.8348, 0.5797], ["C", 0.5009, 0.3356, 0.578], ["C", 0.6724, 0.6717, 0.5795], ["C", 0.8339, 0.0022, 0.5785], ["C", 0.6653, 0.1673, 0.5776], ["C", 0.8369, 0.5051, 0.5795], ["C", 0.0031, 0.837, 0.5786], ["C", 0.0007, 0.3346, 0.578], ["Si", 0.1677, 0.6669, 0.5379], ["Si", 0.333, 0.0006, 0.5377], ["Si", 0.1668, 0.1665, 0.5382], ["Si", 0.3337, 0.5005, 0.5377], ["Si", 0.4997, 0.833, 0.5383], ["Si", 0.499, 0.3333, 0.5368], ["Si", 0.6682, 0.6686, 0.5383], ["Si", 0.8335, 0.9999, 0.5379], ["Si", 0.666, 0.1657, 0.5365], ["Si", 0.8348, 0.5022, 0.5372], ["Si", 0.0002, 0.8343, 0.5381], ["Si", 0.0008, 0.3335, 0.5375], ["C", 0.1667, 0.5, 0.524], ["C", 0.3333, 0.8333, 0.524], ["C", 0.1667, 1.0, 0.524], ["C", 0.3333, 0.3333, 0.524], ["C", 0.5, 0.6667, 0.524], ["C", 0.5, 0.1667, 0.524], ["C", 0.6667, 0.5, 0.524], ["C", 0.8333, 0.8333, 0.524], ["C", 0.6667, 1.0, 0.524], ["C", 0.8333, 0.3333, 0.524], ["C", 0.0, 0.6667, 0.524], ["C", 0.0, 0.1667, 0.524], ["Si", 0.1667, 0.5, 0.4831], ["Si", 0.3333, 0.8333, 0.4831], ["Si", 0.1667, 1.0, 0.4831], ["Si", 0.3333, 0.3333, 0.4831], ["Si", 0.5, 0.6667, 0.4831], ["Si", 0.5, 0.1667, 0.4831], ["Si", 0.6667, 0.5, 0.4831], ["Si", 0.8333, 0.8333, 0.4831], ["Si", 0.6667, 1.0, 0.4831], ["Si", 0.8333, 0.3333, 0.4831], ["Si", 0.0, 0.6667, 0.4831], ["Si", 0.0, 0.1667, 0.4831], ["C", 0.1667, 0.6667, 0.4695], ["C", 0.3333, 0.0, 0.4695], ["C", 0.1667, 0.1667, 0.4695], ["C", 0.3333, 0.5, 0.4695], ["C", 0.5, 0.8333, 0.4695], ["C", 0.5, 0.3333, 0.4695], ["C", 0.6667, 0.6667, 0.4695], ["C", 0.8333, 0.0, 0.4695], ["C", 0.6667, 0.1667, 0.4695], ["C", 0.8333, 0.5, 0.4695], ["C", 0.0, 0.8333, 0.4695], ["C", 0.0, 0.3333, 0.4695], ["Si", 0.1667, 0.6667, 0.4287], ["Si", 0.3333, 0.0, 0.4287], ["Si", 0.1667, 0.1667, 0.4287], ["Si", 0.3333, 0.5, 0.4287], ["Si", 0.5, 0.8333, 0.4287], ["Si", 0.5, 0.3333, 0.4287], ["Si", 0.6667, 0.6667, 0.4287], ["Si", 0.8333, 0.0, 0.4287], ["Si", 0.6667, 0.1667, 0.4287], ["Si", 0.8333, 0.5, 0.4287], ["Si", 0.0, 0.8333, 0.4287], ["Si", 0.0, 0.3333, 0.4287], ["C", 1.0, 0.5, 0.4153], ["C", 0.1667, 0.8333, 0.4153], ["C", 0.0, 0.0, 0.4153], ["C", 0.1667, 0.3333, 0.4153], ["C", 0.3333, 0.6667, 0.4153], ["C", 0.3333, 0.1667, 0.4153], ["C", 0.5, 0.5, 0.4153], ["C", 0.6667, 0.8333, 0.4153], ["C", 0.5, 1.0, 0.4153], ["C", 0.6667, 0.3333, 0.4153], ["C", 0.8333, 0.6667, 0.4153], ["C", 0.8333, 0.1667, 0.4153], ["Si", 1.0, 0.5, 0.3744], ["Si", 0.1667, 0.8333, 0.3744], ["Si", 0.0, 0.0, 0.3744], ["Si", 0.1667, 0.3333, 0.3744], ["Si", 0.3333, 0.6667, 0.3744], ["Si", 0.3333, 0.1667, 0.3744], ["Si", 0.5, 0.5, 0.3744], ["Si", 0.6667, 0.8333, 0.3744], ["Si", 0.5, 1.0, 0.3744], ["Si", 0.6667, 0.3333, 0.3744], ["Si", 0.8333, 0.6667, 0.3744], ["Si", 0.8333, 0.1667, 0.3744], ["C", 0.1667, 0.6667, 0.3607], ["C", 0.3333, 0.0, 0.3607], ["C", 0.1667, 0.1667, 0.3607], ["C", 0.3333, 0.5, 0.3607], ["C", 0.5, 0.8333, 0.3607], ["C", 0.5, 0.3333, 0.3607], ["C", 0.6667, 0.6667, 0.3607], ["C", 0.8333, 0.0, 0.3607], ["C", 0.6667, 0.1667, 0.3607], ["C", 0.8333, 0.5, 0.3607], ["C", 0.0, 0.8333, 0.3607], ["C", 0.0, 0.3333, 0.3607], ["H", 0.1667, 0.6667, 0.3376], ["H", 0.3333, 0.0, 0.3376], ["H", 0.1667, 0.1667, 0.3376], ["H", 0.3333, 0.5, 0.3376], ["H", 0.5, 0.8333, 0.3376], ["H", 0.5, 0.3333, 0.3376], ["H", 0.6667, 0.6667, 0.3376], ["H", 0.8333, 0.0, 0.3376], ["H", 0.6667, 0.1667, 0.3376], ["H", 0.8333, 0.5, 0.3376], ["H", 0.0, 0.8333, 0.3376], ["H", 0.0, 0.3333, 0.3376], ["Si", 0.004, 0.5033, 0.0013], ["Si", 0.1618, 0.8338, 0.0004], ["Si", 0.9984, 0.0061, 0.9985], ["Si", 0.1689, 0.3396, 0.9986], ["Si", 0.3325, 0.6713, 0.0008], ["Si", 0.3364, 0.1661, 0.9983], ["Si", 0.5009, 0.5031, 0.9988], ["Si", 0.6624, 0.8349, 0.0006], ["Si", 0.5015, 0.0022, 0.9994], ["Si", 0.6736, 0.3414, 0.9984], ["Si", 0.8317, 0.6734, 0.0008], ["Si", 0.8359, 0.1701, 0.0], ["C", 0.1666, 0.6701, 0.0146], ["C", 0.3328, 0.0005, 0.0133], ["C", 0.169, 0.1708, 0.0115], ["C", 0.3339, 0.5034, 0.0129], ["C", 0.4981, 0.8361, 0.0142], ["C", 0.5021, 0.3349, 0.0124], ["C", 0.6645, 0.6685, 0.0141], ["C", 0.8328, 0.0027, 0.0136], ["C", 0.6691, 0.1715, 0.0123], ["C", 0.8366, 0.5062, 0.0134], ["C", 0.9984, 0.8398, 0.0135], ["C", 0.0022, 0.3355, 0.0139], ["Si", 0.1668, 0.6674, 0.0548], ["Si", 0.3334, 0.0003, 0.054], ["Si", 0.1672, 0.1674, 0.0534], ["Si", 0.3334, 0.5003, 0.054], ["Si", 0.4994, 0.8338, 0.0545], ["Si", 0.5004, 0.3333, 0.0535], ["Si", 0.666, 0.6666, 0.0544], ["Si", 0.8335, 0.0005, 0.0542], ["Si", 0.6669, 0.1676, 0.0537], ["Si", 0.8335, 0.5009, 0.0542], ["Si", 0.9997, 0.8349, 0.0542], ["Si", 0.0006, 0.3335, 0.0544], ["C", 0.1667, 0.5, 0.0679], ["C", 0.3333, 0.8333, 0.0679], ["C", 0.1667, 1.0, 0.0679], ["C", 0.3333, 0.3333, 0.0679], ["C", 0.5, 0.6667, 0.0679], ["C", 0.5, 0.1667, 0.0679], ["C", 0.6667, 0.5, 0.0679], ["C", 0.8333, 0.8333, 0.0679], ["C", 0.6667, 1.0, 0.0679], ["C", 0.8333, 0.3333, 0.0679], ["C", 0.0, 0.6667, 0.0679], ["C", 0.0, 0.1667, 0.0679], ["Si", 0.1667, 0.5, 0.1088], ["Si", 0.3333, 0.8333, 0.1088], ["Si", 0.1667, 1.0, 0.1088], ["Si", 0.3333, 0.3333, 0.1088], ["Si", 0.5, 0.6667, 0.1088], ["Si", 0.5, 0.1667, 0.1088], ["Si", 0.6667, 0.5, 0.1088], ["Si", 0.8333, 0.8333, 0.1088], ["Si", 0.6667, 1.0, 0.1088], ["Si", 0.8333, 0.3333, 0.1088], ["Si", 0.0, 0.6667, 0.1088], ["Si", 0.0, 0.1667, 0.1088], ["C", 0.1667, 0.6667, 0.1224], ["C", 0.3333, 0.0, 0.1224], ["C", 0.1667, 0.1667, 0.1224], ["C", 0.3333, 0.5, 0.1224], ["C", 0.5, 0.8333, 0.1224], ["C", 0.5, 0.3333, 0.1224], ["C", 0.6667, 0.6667, 0.1224], ["C", 0.8333, 0.0, 0.1224], ["C", 0.6667, 0.1667, 0.1224], ["C", 0.8333, 0.5, 0.1224], ["C", 0.0, 0.8333, 0.1224], ["C", 0.0, 0.3333, 0.1224], ["Si", 0.1667, 0.6667, 0.1632], ["Si", 0.3333, 0.0, 0.1632], ["Si", 0.1667, 0.1667, 0.1632], ["Si", 0.3333, 0.5, 0.1632], ["Si", 0.5, 0.8333, 0.1632], ["Si", 0.5, 0.3333, 0.1632], ["Si", 0.6667, 0.6667, 0.1632], ["Si", 0.8333, 0.0, 0.1632], ["Si", 0.6667, 0.1667, 0.1632], ["Si", 0.8333, 0.5, 0.1632], ["Si", 0.0, 0.8333, 0.1632], ["Si", 0.0, 0.3333, 0.1632], ["C", 1.0, 0.5, 0.1766], ["C", 0.1667, 0.8333, 0.1766], ["C", 0.0, 0.0, 0.1766], ["C", 0.1667, 0.3333, 0.1766], ["C", 0.3333, 0.6667, 0.1766], ["C", 0.3333, 0.1667, 0.1766], ["C", 0.5, 0.5, 0.1766], ["C", 0.6667, 0.8333, 0.1766], ["C", 0.5, 1.0, 0.1766], ["C", 0.6667, 0.3333, 0.1766], ["C", 0.8333, 0.6667, 0.1766], ["C", 0.8333, 0.1667, 0.1766], ["Si", 1.0, 0.5, 0.2175], ["Si", 0.1667, 0.8333, 0.2175], ["Si", 0.0, 0.0, 0.2175], ["Si", 0.1667, 0.3333, 0.2175], ["Si", 0.3333, 0.6667, 0.2175], ["Si", 0.3333, 0.1667, 0.2175], ["Si", 0.5, 0.5, 0.2175], ["Si", 0.6667, 0.8333, 0.2175], ["Si", 0.5, 1.0, 0.2175], ["Si", 0.6667, 0.3333, 0.2175], ["Si", 0.8333, 0.6667, 0.2175], ["Si", 0.8333, 0.1667, 0.2175], ["C", 0.1667, 0.6667, 0.2312], ["C", 0.3333, 0.0, 0.2312], ["C", 0.1667, 0.1667, 0.2312], ["C", 0.3333, 0.5, 0.2312], ["C", 0.5, 0.8333, 0.2312], ["C", 0.5, 0.3333, 0.2312], ["C", 0.6667, 0.6667, 0.2312], ["C", 0.8333, 0.0, 0.2312], ["C", 0.6667, 0.1667, 0.2312], ["C", 0.8333, 0.5, 0.2312], ["C", 0.0, 0.8333, 0.2312], ["C", 0.0, 0.3333, 0.2312], ["H", 0.1667, 0.6667, 0.2543], ["H", 0.3333, 0.0, 0.2543], ["H", 0.1667, 0.1667, 0.2543], ["H", 0.3333, 0.5, 0.2543], ["H", 0.5, 0.8333, 0.2543], ["H", 0.5, 0.3333, 0.2543], ["H", 0.6667, 0.6667, 0.2543], ["H", 0.8333, 0.0, 0.2543], ["H", 0.6667, 0.1667, 0.2543], ["H", 0.8333, 0.5, 0.2543], ["H", 0.0, 0.8333, 0.2543], ["H", 0.0, 0.3333, 0.2543], ["O", 0.9509, 0.2142, 0.7334], ["O", 0.3155, 0.6655, 0.9653], ["O", 0.6321, 0.1269, 0.7649], ["Y", 0.483, 0.1559, 0.6608], ["O", 0.4218, 0.307, 0.7671], ["O", 0.8605, 0.688, 0.6299], ["O", 0.9688, 0.477, 0.6868], ["O", 0.3457, 0.1553, 0.9626], ["O", 0.7273, 0.4917, 0.7993], ["O", 0.4208, 0.3785, 0.897], ["Y", 0.0278, 0.9886, 0.8242], ["Y", 0.4944, 0.8374, 0.6563], ["O", 0.7546, 0.3185, 0.7214], ["O", 0.8983, 0.6879, 0.691], ["Y", 0.0616, 0.3291, 0.832], ["O", 0.8296, 0.8211, 0.8468], ["Nb", 0.2361, 0.2727, 0.7638], ["Y", 0.7138, 0.0814, 0.7222], ["O", 0.3547, 0.1838, 0.6283], ["O", 0.9519, 0.5604, 0.7526], ["O", 0.5572, 0.019, 0.6866], ["O", 0.8719, 0.0961, 0.6813], ["Nb", 0.4653, 0.0646, 0.8616], ["O", 0.1609, 0.3484, 0.9625], ["Y", 0.0558, 0.6833, 0.657], ["Y", 0.0403, 0.4477, 0.7303], ["O", 0.0276, 0.3581, 0.9166], ["O", 0.1452, 0.7677, 0.8305], ["O", 0.917, 0.4054, 0.8188], ["Y", 0.3256, 0.9542, 0.9389], ["O", 0.016, 0.5039, 0.9661], ["O", 0.3308, 0.5769, 0.9102], ["Y", 0.9823, 0.6213, 0.7978], ["O", 0.1394, 0.1613, 0.9122], ["O", 0.8465, 0.0403, 0.9107], ["Y", 0.9743, 0.8311, 0.7352], ["O", 0.2394, 0.4356, 0.749], ["O", 0.3391, 0.8598, 0.8746], ["Y", 0.6981, 0.6842, 0.8091], ["O", 0.9316, 0.8095, 0.7886], ["Nb", 0.1908, 0.5416, 0.9355], ["O", 0.6694, 0.5244, 0.728], ["Y", 0.5792, 0.697, 0.7293], ["O", 0.6544, 0.8334, 0.9662], ["Y", 0.7977, 0.837, 0.9365], ["O", 0.6566, 0.7381, 0.8943], ["Y", 0.4145, 0.5487, 0.8699], ["O", 0.1382, 0.2202, 0.7992], ["O", 0.3934, 0.1117, 0.9007], ["Y", 0.9759, 0.3111, 0.654], ["O", 0.4729, 0.2289, 0.8471], ["O", 0.1696, 0.0098, 0.861], ["Nb", 0.9866, 0.1863, 0.9353], ["O", 0.831, 0.684, 0.9653], ["O", 0.6036, 0.7536, 0.7764], ["Y", 0.7344, 0.9532, 0.8667], ["O", 0.9919, 0.0019, 0.6279], ["O", 0.1816, 0.842, 0.6267], ["O", 0.5193, 0.7694, 0.8414], ["O", 0.4947, 0.6625, 0.6843], ["Y", 0.7207, 0.3809, 0.8408], ["Nb", 0.32, 0.7501, 0.8327], ["Y", 0.6465, 0.3414, 0.7616], ["O", 0.9161, 0.1021, 0.8402], ["O", 0.61, 0.5382, 0.8497], ["O", 0.5015, 0.0116, 0.6273], ["O", 0.2717, 0.7816, 0.6828], ["O", 0.3658, 0.0873, 0.702], ["O", 0.2282, 0.5587, 0.8479], ["Nb", 0.0339, 0.1369, 0.7046], ["O", 0.4839, 0.866, 0.7348], ["Nb", 0.7545, 0.64, 0.8797], ["O", 0.163, 0.3436, 0.6273], ["Nb", 0.7733, 0.4805, 0.6994], ["O", 0.0404, 0.9733, 0.6921], ["O", 0.0015, 0.5004, 0.6273], ["Y", 0.3569, 0.4763, 0.6558], ["O", 0.5117, 0.4982, 0.6267], ["O", 0.4998, 0.9988, 0.9643], ["O", 0.1573, 0.3164, 0.6869], ["O", 0.6715, 0.8398, 0.6293], ["Nb", 0.2679, 0.1996, 0.8829], ["Y", 0.8949, 0.5647, 0.9378], ["O", 0.694, 0.3645, 0.963], ["O", 0.2355, 0.3119, 0.8561], ["Y", 0.5102, 0.346, 0.9368], ["Y", 0.0998, 0.7771, 0.8763], ["O", 0.148, 0.8262, 0.9655], ["O", 0.3377, 0.6517, 0.6288], ["O", 0.7102, 0.4817, 0.9052], ["O", 0.1234, 0.6602, 0.9166], ["O", 0.1248, 0.1023, 0.7417], ["O", 0.4994, 0.4978, 0.964], ["O", 0.8575, 0.1793, 0.9645], ["O", 0.6512, 0.3851, 0.6698], ["O", 0.1902, 0.8487, 0.738], ["Y", 0.5235, 0.9066, 0.7823], ["Y", 0.8528, 0.8583, 0.659], ["O", 0.7875, 0.8812, 0.7231], ["O", 0.9868, 0.0181, 0.9626], ["O", 0.9227, 0.7594, 0.9057], ["O", 0.4526, 0.9729, 0.8241], ["O", 0.6619, 0.1372, 0.8656], ["Nb", 0.3467, 0.9124, 0.7134], ["O", 0.3065, 0.7191, 0.7935], ["O", 0.8156, 0.1743, 0.6257], ["O", 0.887, 0.5987, 0.857]]}, "structure_after_r2scan": {"lattice_angstrom": [[9.228, 5.328, 0.0], [-9.228, 5.328, 0.0], [0.0, 0.0, 46.299]], "sites_fractional": [["Si", 0.0038, 0.4993, 0.5926], ["Si", 0.1698, 0.8361, 0.5924], ["Si", 0.0004, 0.0014, 0.5931], ["Si", 0.1672, 0.3335, 0.5918], ["Si", 0.3335, 0.6626, 0.5934], ["Si", 0.3353, 0.1678, 0.5934], ["Si", 0.5064, 0.5025, 0.5919], ["Si", 0.6695, 0.8359, 0.5932], ["Si", 0.4968, 0.999, 0.5922], ["Si", 0.6678, 0.3345, 0.5839], ["Si", 0.8403, 0.673, 0.5943], ["Si", 0.8315, 0.1666, 0.5915], ["C", 0.1687, 0.6663, 0.5791], ["C", 0.3344, 0.0022, 0.5784], ["C", 0.1686, 0.1674, 0.5793], ["C", 0.3362, 0.4996, 0.5786], ["C", 0.5001, 0.8326, 0.5796], ["C", 0.5009, 0.3341, 0.5777], ["C", 0.6723, 0.6702, 0.5794], ["C", 0.8334, 0.0011, 0.5785], ["C", 0.6646, 0.1655, 0.5777], ["C", 0.8367, 0.5029, 0.5796], ["C", 0.0027, 0.8355, 0.5787], ["C", 0.0002, 0.3332, 0.5782], ["Si", 0.1675, 0.6664, 0.5381], ["Si", 0.3328, 0.0001, 0.5378], ["Si", 0.1667, 0.1661, 0.5382], ["Si", 0.3338, 0.5003, 0.5379], ["Si", 0.4994, 0.8325, 0.5383], ["Si", 0.4991, 0.333, 0.5367], ["Si", 0.6683, 0.6683, 0.5382], ["Si", 0.8335, 0.9999, 0.5379], ["Si", 0.6657, 0.1655, 0.5366], ["Si", 0.8346, 0.5016, 0.5372], ["Si", 0.0001, 0.834, 0.5381], ["Si", 0.0006, 0.3333, 0.5376], ["C", 0.1667, 0.5, 0.524], ["C", 0.3333, 0.8333, 0.524], ["C", 0.1667, 1.0, 0.524], ["C", 0.3333, 0.3333, 0.524], ["C", 0.5, 0.6667, 0.524], ["C", 0.5, 0.1667, 0.524], ["C", 0.6667, 0.5, 0.524], ["C", 0.8333, 0.8333, 0.524], ["C", 0.6667, 1.0, 0.524], ["C", 0.8333, 0.3333, 0.524], ["C", 0.0, 0.6667, 0.524], ["C", 0.0, 0.1667, 0.524], ["Si", 0.1667, 0.5, 0.4831], ["Si", 0.3333, 0.8333, 0.4831], ["Si", 0.1667, 1.0, 0.4831], ["Si", 0.3333, 0.3333, 0.4831], ["Si", 0.5, 0.6667, 0.4831], ["Si", 0.5, 0.1667, 0.4831], ["Si", 0.6667, 0.5, 0.4831], ["Si", 0.8333, 0.8333, 0.4831], ["Si", 0.6667, 1.0, 0.4831], ["Si", 0.8333, 0.3333, 0.4831], ["Si", 0.0, 0.6667, 0.4831], ["Si", 0.0, 0.1667, 0.4831], ["C", 0.1667, 0.6667, 0.4695], ["C", 0.3333, 0.0, 0.4695], ["C", 0.1667, 0.1667, 0.4695], ["C", 0.3333, 0.5, 0.4695], ["C", 0.5, 0.8333, 0.4695], ["C", 0.5, 0.3333, 0.4695], ["C", 0.6667, 0.6667, 0.4695], ["C", 0.8333, 0.0, 0.4695], ["C", 0.6667, 0.1667, 0.4695], ["C", 0.8333, 0.5, 0.4695], ["C", 0.0, 0.8333, 0.4695], ["C", 0.0, 0.3333, 0.4695], ["Si", 0.1667, 0.6667, 0.4287], ["Si", 0.3333, 0.0, 0.4287], ["Si", 0.1667, 0.1667, 0.4287], ["Si", 0.3333, 0.5, 0.4287], ["Si", 0.5, 0.8333, 0.4287], ["Si", 0.5, 0.3333, 0.4287], ["Si", 0.6667, 0.6667, 0.4287], ["Si", 0.8333, 0.0, 0.4287], ["Si", 0.6667, 0.1667, 0.4287], ["Si", 0.8333, 0.5, 0.4287], ["Si", 0.0, 0.8333, 0.4287], ["Si", 0.0, 0.3333, 0.4287], ["C", 1.0, 0.5, 0.4153], ["C", 0.1667, 0.8333, 0.4153], ["C", 0.0, 0.0, 0.4153], ["C", 0.1667, 0.3333, 0.4153], ["C", 0.3333, 0.6667, 0.4153], ["C", 0.3333, 0.1667, 0.4153], ["C", 0.5, 0.5, 0.4153], ["C", 0.6667, 0.8333, 0.4153], ["C", 0.5, 1.0, 0.4153], ["C", 0.6667, 0.3333, 0.4153], ["C", 0.8333, 0.6667, 0.4153], ["C", 0.8333, 0.1667, 0.4153], ["Si", 1.0, 0.5, 0.3744], ["Si", 0.1667, 0.8333, 0.3744], ["Si", 0.0, 0.0, 0.3744], ["Si", 0.1667, 0.3333, 0.3744], ["Si", 0.3333, 0.6667, 0.3744], ["Si", 0.3333, 0.1667, 0.3744], ["Si", 0.5, 0.5, 0.3744], ["Si", 0.6667, 0.8333, 0.3744], ["Si", 0.5, 1.0, 0.3744], ["Si", 0.6667, 0.3333, 0.3744], ["Si", 0.8333, 0.6667, 0.3744], ["Si", 0.8333, 0.1667, 0.3744], ["C", 0.1667, 0.6667, 0.3607], ["C", 0.3333, 0.0, 0.3607], ["C", 0.1667, 0.1667, 0.3607], ["C", 0.3333, 0.5, 0.3607], ["C", 0.5, 0.8333, 0.3607], ["C", 0.5, 0.3333, 0.3607], ["C", 0.6667, 0.6667, 0.3607], ["C", 0.8333, 0.0, 0.3607], ["C", 0.6667, 0.1667, 0.3607], ["C", 0.8333, 0.5, 0.3607], ["C", 0.0, 0.8333, 0.3607], ["C", 0.0, 0.3333, 0.3607], ["H", 0.1667, 0.6667, 0.3376], ["H", 0.3333, 0.0, 0.3376], ["H", 0.1667, 0.1667, 0.3376], ["H", 0.3333, 0.5, 0.3376], ["H", 0.5, 0.8333, 0.3376], ["H", 0.5, 0.3333, 0.3376], ["H", 0.6667, 0.6667, 0.3376], ["H", 0.8333, 0.0, 0.3376], ["H", 0.6667, 0.1667, 0.3376], ["H", 0.8333, 0.5, 0.3376], ["H", 0.0, 0.8333, 0.3376], ["H", 0.0, 0.3333, 0.3376], ["Si", 0.0014, 0.4971, 0.0013], ["Si", 0.1593, 0.8279, 0.0003], ["Si", 0.9946, 0.9991, 0.9991], ["Si", 0.1653, 0.3328, 0.9989], ["Si", 0.3295, 0.665, 0.0002], ["Si", 0.3334, 0.1635, 0.999], ["Si", 0.4998, 0.5027, 0.9995], ["Si", 0.6617, 0.832, 0.0006], ["Si", 0.4996, 0.9977, 0.9992], ["Si", 0.6693, 0.3358, 0.9985], ["Si", 0.8306, 0.667, 0.0008], ["Si", 0.8328, 0.165, 0.0003], ["C", 0.1647, 0.6653, 0.0142], ["C", 0.3307, 0.997, 0.013], ["C", 0.1659, 0.1655, 0.0116], ["C", 0.3311, 0.4986, 0.013], ["C", 0.4958, 0.8312, 0.0137], ["C", 0.4996, 0.3328, 0.0123], ["C", 0.6649, 0.6662, 0.0141], ["C", 0.8307, 0.999, 0.0139], ["C", 0.6664, 0.1673, 0.0123], ["C", 0.8343, 0.5006, 0.0132], ["C", 0.9966, 0.8344, 0.0134], ["C", 0.9996, 0.3305, 0.0139], ["Si", 0.1666, 0.6666, 0.0546], ["Si", 0.3328, 0.9994, 0.0539], ["Si", 0.1665, 0.1664, 0.0536], ["Si", 0.3327, 0.4995, 0.054], ["Si", 0.4988, 0.8327, 0.0543], ["Si", 0.5, 0.3331, 0.0537], ["Si", 0.6663, 0.6665, 0.0544], ["Si", 0.833, 0.9998, 0.0543], ["Si", 0.6666, 0.1669, 0.0538], ["Si", 0.8333, 0.4999, 0.0542], ["Si", 0.9993, 0.8339, 0.0543], ["Si", 0.0001, 0.3326, 0.0545], ["C", 0.1667, 0.5, 0.0679], ["C", 0.3333, 0.8333, 0.0679], ["C", 0.1667, 1.0, 0.0679], ["C", 0.3333, 0.3333, 0.0679], ["C", 0.5, 0.6667, 0.0679], ["C", 0.5, 0.1667, 0.0679], ["C", 0.6667, 0.5, 0.0679], ["C", 0.8333, 0.8333, 0.0679], ["C", 0.6667, 1.0, 0.0679], ["C", 0.8333, 0.3333, 0.0679], ["C", 0.0, 0.6667, 0.0679], ["C", 0.0, 0.1667, 0.0679], ["Si", 0.1667, 0.5, 0.1088], ["Si", 0.3333, 0.8333, 0.1088], ["Si", 0.1667, 1.0, 0.1088], ["Si", 0.3333, 0.3333, 0.1088], ["Si", 0.5, 0.6667, 0.1088], ["Si", 0.5, 0.1667, 0.1088], ["Si", 0.6667, 0.5, 0.1088], ["Si", 0.8333, 0.8333, 0.1088], ["Si", 0.6667, 1.0, 0.1088], ["Si", 0.8333, 0.3333, 0.1088], ["Si", 0.0, 0.6667, 0.1088], ["Si", 0.0, 0.1667, 0.1088], ["C", 0.1667, 0.6667, 0.1224], ["C", 0.3333, 0.0, 0.1224], ["C", 0.1667, 0.1667, 0.1224], ["C", 0.3333, 0.5, 0.1224], ["C", 0.5, 0.8333, 0.1224], ["C", 0.5, 0.3333, 0.1224], ["C", 0.6667, 0.6667, 0.1224], ["C", 0.8333, 0.0, 0.1224], ["C", 0.6667, 0.1667, 0.1224], ["C", 0.8333, 0.5, 0.1224], ["C", 0.0, 0.8333, 0.1224], ["C", 0.0, 0.3333, 0.1224], ["Si", 0.1667, 0.6667, 0.1632], ["Si", 0.3333, 0.0, 0.1632], ["Si", 0.1667, 0.1667, 0.1632], ["Si", 0.3333, 0.5, 0.1632], ["Si", 0.5, 0.8333, 0.1632], ["Si", 0.5, 0.3333, 0.1632], ["Si", 0.6667, 0.6667, 0.1632], ["Si", 0.8333, 0.0, 0.1632], ["Si", 0.6667, 0.1667, 0.1632], ["Si", 0.8333, 0.5, 0.1632], ["Si", 0.0, 0.8333, 0.1632], ["Si", 0.0, 0.3333, 0.1632], ["C", 1.0, 0.5, 0.1766], ["C", 0.1667, 0.8333, 0.1766], ["C", 0.0, 0.0, 0.1766], ["C", 0.1667, 0.3333, 0.1766], ["C", 0.3333, 0.6667, 0.1766], ["C", 0.3333, 0.1667, 0.1766], ["C", 0.5, 0.5, 0.1766], ["C", 0.6667, 0.8333, 0.1766], ["C", 0.5, 1.0, 0.1766], ["C", 0.6667, 0.3333, 0.1766], ["C", 0.8333, 0.6667, 0.1766], ["C", 0.8333, 0.1667, 0.1766], ["Si", 1.0, 0.5, 0.2175], ["Si", 0.1667, 0.8333, 0.2175], ["Si", 0.0, 0.0, 0.2175], ["Si", 0.1667, 0.3333, 0.2175], ["Si", 0.3333, 0.6667, 0.2175], ["Si", 0.3333, 0.1667, 0.2175], ["Si", 0.5, 0.5, 0.2175], ["Si", 0.6667, 0.8333, 0.2175], ["Si", 0.5, 1.0, 0.2175], ["Si", 0.6667, 0.3333, 0.2175], ["Si", 0.8333, 0.6667, 0.2175], ["Si", 0.8333, 0.1667, 0.2175], ["C", 0.1667, 0.6667, 0.2312], ["C", 0.3333, 0.0, 0.2312], ["C", 0.1667, 0.1667, 0.2312], ["C", 0.3333, 0.5, 0.2312], ["C", 0.5, 0.8333, 0.2312], ["C", 0.5, 0.3333, 0.2312], ["C", 0.6667, 0.6667, 0.2312], ["C", 0.8333, 0.0, 0.2312], ["C", 0.6667, 0.1667, 0.2312], ["C", 0.8333, 0.5, 0.2312], ["C", 0.0, 0.8333, 0.2312], ["C", 0.0, 0.3333, 0.2312], ["H", 0.1667, 0.6667, 0.2543], ["H", 0.3333, 0.0, 0.2543], ["H", 0.1667, 0.1667, 0.2543], ["H", 0.3333, 0.5, 0.2543], ["H", 0.5, 0.8333, 0.2543], ["H", 0.5, 0.3333, 0.2543], ["H", 0.6667, 0.6667, 0.2543], ["H", 0.8333, 0.0, 0.2543], ["H", 0.6667, 0.1667, 0.2543], ["H", 0.8333, 0.5, 0.2543], ["H", 0.0, 0.8333, 0.2543], ["H", 0.0, 0.3333, 0.2543], ["O", 0.9548, 0.1904, 0.7343], ["O", 0.3085, 0.6489, 0.9645], ["O", 0.5479, 0.07, 0.7523], ["Y", 0.4904, 0.1558, 0.6592], ["O", 0.3828, 0.2763, 0.7704], ["O", 0.86, 0.6823, 0.6298], ["O", 0.9835, 0.4659, 0.6888], ["O", 0.3427, 0.1574, 0.9628], ["O", 0.6938, 0.4535, 0.7956], ["O", 0.3981, 0.3118, 0.895], ["Y", 0.9936, 0.9518, 0.8224], ["Y", 0.495, 0.8325, 0.657], ["O", 0.7744, 0.3113, 0.7276], ["O", 0.9008, 0.6691, 0.6932], ["Y", 0.023, 0.2845, 0.8322], ["O", 0.7971, 0.7785, 0.845], ["Nb", 0.2, 0.2416, 0.7636], ["Y", 0.7178, 0.0591, 0.7221], ["O", 0.3582, 0.1849, 0.6281], ["O", 0.9699, 0.5837, 0.7489], ["O", 0.5705, 0.0267, 0.6862], ["O", 0.8688, 0.0792, 0.6811], ["Nb", 0.4394, 0.0078, 0.8562], ["O", 0.1556, 0.3332, 0.9626], ["Y", 0.0616, 0.6793, 0.6578], ["Y", 0.0338, 0.4287, 0.7326], ["O", 0.0198, 0.328, 0.9164], ["O", 0.1243, 0.7118, 0.8285], ["O", 0.884, 0.3629, 0.8152], ["Y", 0.3202, 0.9602, 0.9407], ["O", 0.01, 0.49, 0.9659], ["O", 0.32, 0.5285, 0.9109], ["Y", 0.9536, 0.5881, 0.7965], ["O", 0.1163, 0.1112, 0.9126], ["O", 0.8292, 0.0112, 0.9111], ["Y", 0.9914, 0.8119, 0.7365], ["O", 0.2253, 0.4132, 0.7489], ["O", 0.3229, 0.7996, 0.8684], ["Y", 0.6534, 0.6448, 0.8086], ["O", 0.9129, 0.7776, 0.7875], ["Nb", 0.1835, 0.5152, 0.9359], ["O", 0.65, 0.4869, 0.7269], ["Y", 0.5883, 0.6832, 0.7269], ["O", 0.6567, 0.8316, 0.9661], ["Y", 0.7834, 0.8084, 0.9365], ["O", 0.6416, 0.704, 0.8947], ["Y", 0.3841, 0.4856, 0.8694], ["O", 0.0927, 0.1829, 0.7978], ["O", 0.3441, 0.0304, 0.8937], ["Y", 0.9766, 0.3013, 0.6544], ["O", 0.4539, 0.1733, 0.8402], ["O", 0.1316, 0.9574, 0.8573], ["Nb", 0.9694, 0.1566, 0.9358], ["O", 0.8302, 0.6703, 0.965], ["O", 0.5789, 0.7295, 0.774], ["Y", 0.7091, 0.9112, 0.8679], ["O", 0.9883, 0.9982, 0.6278], ["O", 0.1772, 0.8369, 0.627], ["O", 0.4862, 0.6898, 0.8381], ["O", 0.5071, 0.6544, 0.6817], ["Y", 0.6882, 0.3476, 0.8372], ["Nb", 0.2966, 0.6863, 0.8302], ["Y", 0.5895, 0.2955, 0.758], ["O", 0.8832, 0.0597, 0.841], ["O", 0.589, 0.4931, 0.8495], ["O", 0.4999, 0.0037, 0.6274], ["O", 0.2824, 0.8047, 0.6833], ["O", 0.385, 0.108, 0.7019], ["O", 0.1987, 0.5011, 0.8479], ["Nb", 0.0326, 0.1119, 0.7031], ["O", 0.4911, 0.8328, 0.7272], ["Nb", 0.743, 0.6117, 0.8784], ["O", 0.1628, 0.3414, 0.6272], ["Nb", 0.7854, 0.4656, 0.7026], ["O", 0.0439, 0.9547, 0.6893], ["O", 0.0031, 0.4965, 0.6281], ["Y", 0.3571, 0.4667, 0.6553], ["O", 0.5138, 0.4941, 0.6265], ["O", 0.4965, 0.9943, 0.9643], ["O", 0.1592, 0.292, 0.686], ["O", 0.6701, 0.8369, 0.629], ["Nb", 0.2327, 0.1389, 0.8819], ["Y", 0.8847, 0.5418, 0.9374], ["O", 0.6819, 0.3551, 0.9629], ["O", 0.2011, 0.2539, 0.8554], ["Y", 0.5009, 0.3528, 0.9382], ["Y", 0.0889, 0.7361, 0.8745], ["O", 0.1449, 0.8167, 0.9653], ["O", 0.337, 0.65, 0.6294], ["O", 0.6926, 0.4608, 0.9059], ["O", 0.1069, 0.6196, 0.9148], ["O", 0.1171, 0.0714, 0.7403], ["O", 0.5023, 0.5086, 0.9645], ["O", 0.8493, 0.1672, 0.9645], ["O", 0.681, 0.3693, 0.6711], ["O", 0.2345, 0.8648, 0.7424], ["Y", 0.453, 0.8449, 0.7741], ["Y", 0.8472, 0.846, 0.6577], ["O", 0.7988, 0.8653, 0.7223], ["O", 0.9789, 0.0032, 0.963], ["O", 0.9125, 0.7299, 0.9035], ["O", 0.4361, 0.912, 0.8194], ["O", 0.6286, 0.0755, 0.8656], ["Nb", 0.3757, 0.9357, 0.7139], ["O", 0.2654, 0.6477, 0.7907], ["O", 0.8141, 0.1728, 0.6259], ["O", 0.8666, 0.5604, 0.8551]]}, "definitions": "The barrier for holes is the channel's valence edge less the insulator's, and that for electrons is the insulator's conduction edge less the channel's. By our own rule, the glass's valence edge passes over one filled level for every 20 anions, which in oxides usually puts it 0.2 to 0.7 eV under the highest, and with nitrogen can put it further. Its conduction edge passes over up to as many empty levels that are spread over fewer than ten atoms.", "run_times": ["r²SCAN and HSE06 on the channel's crystal (8 atoms): 8 s on 16 vCPUs (Intel Xeon).", "melt, quench and vibrations of the glass with PET-MAD, 6 runs (101 atoms): 1,978 to 2,831 s each on 4 vCPUs (AMD EPYC).", "r²SCAN relaxation of the glass in the DFT code, 6 runs (101 atoms): 98 to 548 s each on 16 vCPUs (AMD EPYC, Intel Xeon).", "levels of the glass in the DFT code, once with HSE06 and twice with dielectric-dependent PBE0, 6 runs (101 atoms): 215 to 420 s each on 16 vCPUs (AMD EPYC, Intel Xeon).", "melt and quench of the insulator on the channel with PET-MAD, 10 runs (275 atoms): 1,303 to 2,645 s each on 16 vCPUs (AMD EPYC).", "r²SCAN relaxation of the stack in the DFT code, 10 runs (371 atoms): 199 to 334 s each on 16 vCPUs (AMD EPYC, Intel Xeon)."]}